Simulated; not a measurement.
{"formula": "LiCe2NiS5", "space_group": "Cmc2_1", "property": "magnetic ground state among collinear orders", "method": {"name": "r²SCAN", "program": "dft", "known_error": "On compounds of Ce, Yb and the actinides in our tests, it told rightly whether a magnet has a net moment or is an antiferromagnet in 29 of 41, and gave moments to 30 of 43 that have no magnetic order. Its competing phases and elements may have used any of our builds. Put on one zero, their energies agreed within 0.13 meV per atom in nine of ten, but about one magnetic run in fifty ended in another state."}, "notes": ["The moments are spins alone, and a site's is that within a sphere whose radius is about 0.4 of its atom's shortest bond.", "A label such as Ce1 counts that element's sites, in the structure's order.", "r²SCAN leaves the 4f electron of trivalent Ce at the Fermi level, which can make an insulator a metal. A partly filled 4f shell has several states in r²SCAN, and a calculation can end in one that is up to 0.1 eV per atom above the lowest.", "Plain r²SCAN's moments in the antiferromagnetic metals that we tested were about right where the measured ones are large, but 1 to 2 μB too high where those are about 2 μB or less. Plain r²SCAN also gives moments, small or large, to many metals that have no magnetic order.", "Without a U, r²SCAN can turn an insulating sulfide or selenide with moments into a metal, as r²SCAN did GaV₄S₈ in our tests, though most such metals had no gap in HSE06 either.", "The moment on Ce is the spin alone, without the orbital moment, which opposes the spin and is usually larger."], "caution": "Some of these results are doubtful; see the notes after them.", "values": {"magnetic_order": "antiferromagnetic", "kind_of_order_is_decided_in_this_method": true, "net_moment_μB_per_formula_unit": 0.0, "site_moments_μB": {"Ce1": [0.71, -0.71], "Ce2": [0.64, -0.64], "Ni": [1.2, -1.2], "S3": [0.08, -0.08], "S5": [0.09, -0.09]}, "list_of_orders": [{"order": "the ground state's order (spins opposed in all of the Ni–Ni pairs at 3.95 Å, none at 5.91 Å, none of the Ce1–Ce2 pairs at 4.12 Å and none of the Ce1–Ni pairs at 5.19 Å)", "energy_meV_per_magnetic_atom": -28}, {"order": "spins opposed in all of the Ni–Ni pairs at 3.95 Å, none at 5.91 Å, none of the Ce1–Ce2 pairs at 4.12 Å and all of the Ce1–Ni pairs at 5.19 Å", "energy_meV_per_magnetic_atom": -25}, {"order": "spins opposed in all of the Ni–Ni pairs at 3.95 Å, none at 5.91 Å, all of the Ce1–Ce2 pairs at 4.12 Å and none of the Ce1–Ni pairs at 5.19 Å", "energy_meV_per_magnetic_atom": -21}, {"order": "spins opposed in none of the Ni–Ni pairs at 3.95 Å, none at 5.91 Å, all of the Ce1–Ce2 pairs at 4.12 Å and none of the Ce1–Ni pairs at 5.19 Å", "energy_meV_per_magnetic_atom": 0}]}, "structure": {"cell": {"a": 3.959, "b": 16.062, "c": 11.211}, "sites": [["Li", "4a", 0, 0.1916, 0], ["Ce", "4a", 0, 0.1292, 0.3052], ["Ce", "4a", 0, 0.124, 0.6707], ["Ni", "4a", 0, 0.4448, 0.4137], ["S", "4a", 0, 0.0254, 0.9873], ["S", "4a", 0, 0.3022, 0.6552], ["S", "4a", 0, 0.3154, 0.3324], ["S", "4a", 0, 0.3448, 0.9888], ["S", "4a", 0, 0.4963, 0.7336]], "relaxed_in": "r²SCAN", "starting_structure": "a calculated one from the Alexandria database"}, "ground_state": {"method": "r²SCAN", "program": "dft", "energy_above_hull_meV_per_atom": 58}, "notes_on_the_results": {"notes": ["By their coarse meshes of k-points, the list's energies can be several meV off.", "Ni spins are opposed in all of the Ni–Ni pairs at 3.96 Å. Ce spins are opposed in all of the Ce1–Ce1 pairs at 3.96 Å and in all of the Ce2–Ce2 pairs at 3.96 Å. The spins form (110) layers 1.0 to 1.4 Å apart, three up and three down.", "This is the lowest state found from 37 collinear starts. The list's distances and energies, per Ce or Ni atom, are from rougher runs with fewer k-points, on the structure relaxed from parallel spins. With the two compared states relaxed and with the full k-points, this state lies 28 meV per Ce or Ni atom below parallel spins. The list leaves out further states, from −21 up.", "In its magnetic order, a distortion shifts atoms by up to 0.01 Å, which is averaged out in the structure that is given."]}}